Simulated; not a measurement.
{"series": "Scattering at the faces of Cu (fcc), with three quarters of a further layer, on random sites", "what_changes": "the face", "about": "These values are gathered from the members' own records, and the series may have further members that aren't given here. A pair of members is compared in the methods that have both. The methods disagree on it if two put it in opposite orders, each by more than any stated margin, and it's otherwise too close to tell if one is within that margin. Signs are counted likewise. A percentage is null where the mean size is within the margin. Agreement between methods doesn't show that they're right.", "quantities": [{"quantity": "drift_lost", "methods_and_checks": ["Plane-wave PAW DFT in the DFT code gave the probabilities with which the face reflects each Bloch state at the Fermi level of a half-infinite crystal into each other one. Boltzmann's equation then gave what that costs a current along the face, with the crystal's own band velocities and one mean free path for all states. Nothing is fitted. Structures were relaxed in r²SCAN (with rVV10 under a sheet), in cells about 1 nm wide, but for steps and ordered layers. A learned potential first relaxed any defects and roughness, and annealed or melted any cover that was laid at random, which may have ordered. All methods share those structures. Faces and their endings were chosen by their geometry, and not by their energies. drift_lost is 0 for a face that keeps every electron's velocity along it, and 1 for a diffuse one, and it passes 1 where electrons are turned back. One minus it is the specularity that gives a thick film the same resistivity under Fuchs' boundary condition on this crystal's own Fermi surface. That isn't the one that the free-electron formula would fit, nor the share that keeps its wavevector. The added resistivity times the thickness is for one such face on a film that is much thicker than the mean free path, and doesn't depend on that path. Both are means over the current's directions in the face, unless one is named. A point defect's cross-section is the rise in drift_lost over the flat bare face's, times the area for each defect. The atoms are frozen. Left out are roughness on scales beyond the cell, any conduction by surface states or by a covering layer itself, collisions while an electron lingers at the face, and a thin film's own quantised bands. This method missed its lab check. The main method differed from 14 measured rises in resistivity of thin single-crystal films, of 6 elemental metals, by a factor of 1.8 on average (all too low), with a guessed roughness or cover and the other face diffuse. In the one magnet it was over fourfold too low. It differed from 12 measured effects of covering or roughening a face by a factor of 2.0 on average, and on differences between one metal's covers did hardly better than predicting none. Nearly all of those measurements are from one laboratory. No compound has a firm check. Earlier calculations of scattering at faces missed too. For adsorbates in eight small cells, a cutoff of 570 eV, a thicker slab and a denser self-consistent mesh each moved drift_lost by at most 1.5%, four times the summed k-points by at most 3% (but one bare face's by 7%), and a deeper and finer relaxation by at most 6%. Cells 1.5 times as wide moved it by at most 3% for four rough faces and by +13% for an oxidised one, and raised four lone adsorbates' cross-sections by 0 to 23%. A smearing of 0.2 eV can itself change a face's reflections. Quantum wave packets, in tight-binding models fitted to DFT, were run on wide unrelaxed films 4 to 10 nm thick, with a lifetime of 15 fs. Their rise over the bulk's resistivity was the following multiple of this model's for the same finite film: 1.07 to 1.4 for rough Cu(111) and Cu(100), 1.4 to 1.6 for rough Rh(111), 1.6 to 2.4 for rough Mo(100), 0.8 to 0.9 for flat Cu(111), 1.2 to 1.3 for flat Rh(111), and 1.6 to 1.9 for flat Mo(100). On flat Cu(100) they gave a rise of 2 to 4%, where this model gives under 0.5%."], "members": [{"member": "Cu(111)", "note": "A whole layer of the conductor is 2.06 Å thick.", "r²SCAN": 0.496, "PBEsol": 0.494, "LAK": 0.507}, {"member": "Cu(100)", "note": "A whole layer of the conductor is 1.79 Å thick.", "r²SCAN": 0.445, "PBEsol": 0.433, "LAK": 0.454}, {"member": "Cu(110)", "note": "A whole layer of the conductor is 1.26 Å thick.", "r²SCAN": 0.27, "PBEsol": 0.267, "LAK": 0.275}], "agreement": {"margin": 0.02, "all methods": {"on_each_member's_sign": {"agree": 3, "disagree": 0}, "on_each_pair's_order": {"agree": 3, "disagree": 0}}, "PBEsol against r²SCAN": {"on_each_member's_sign": {"agree": 3, "disagree": 0}, "on_each_pair's_order": {"agree": 3, "disagree": 0}, "mean_difference": -0.00567, "mean_absolute_difference_as_percent_of_the_mean_size": 1.4, "mean_absolute_difference_in_changes_between_members_as_percent_of_their_mean_size": 4.4}, "LAK against r²SCAN": {"on_each_member's_sign": {"agree": 3, "disagree": 0}, "on_each_pair's_order": {"agree": 3, "disagree": 0}, "mean_difference": 0.00833, "mean_absolute_difference_as_percent_of_the_mean_size": 2.1, "mean_absolute_difference_in_changes_between_members_as_percent_of_their_mean_size": 2.7}}}, {"quantity": "one face's added resistivity times the film's thickness, in µΩ cm nm", "methods_and_checks": ["Plane-wave PAW DFT in the DFT code gave the probabilities with which the face reflects each Bloch state at the Fermi level of a half-infinite crystal into each other one. Boltzmann's equation then gave what that costs a current along the face, with the crystal's own band velocities and one mean free path for all states. Nothing is fitted. Structures were relaxed in r²SCAN (with rVV10 under a sheet), in cells about 1 nm wide, but for steps and ordered layers. A learned potential first relaxed any defects and roughness, and annealed or melted any cover that was laid at random, which may have ordered. All methods share those structures. Faces and their endings were chosen by their geometry, and not by their energies. drift_lost is 0 for a face that keeps every electron's velocity along it, and 1 for a diffuse one, and it passes 1 where electrons are turned back. One minus it is the specularity that gives a thick film the same resistivity under Fuchs' boundary condition on this crystal's own Fermi surface. That isn't the one that the free-electron formula would fit, nor the share that keeps its wavevector. The added resistivity times the thickness is for one such face on a film that is much thicker than the mean free path, and doesn't depend on that path. Both are means over the current's directions in the face, unless one is named. A point defect's cross-section is the rise in drift_lost over the flat bare face's, times the area for each defect. The atoms are frozen. Left out are roughness on scales beyond the cell, any conduction by surface states or by a covering layer itself, collisions while an electron lingers at the face, and a thin film's own quantised bands. This method missed its lab check. The main method differed from 14 measured rises in resistivity of thin single-crystal films, of 6 elemental metals, by a factor of 1.8 on average (all too low), with a guessed roughness or cover and the other face diffuse. In the one magnet it was over fourfold too low. It differed from 12 measured effects of covering or roughening a face by a factor of 2.0 on average, and on differences between one metal's covers did hardly better than predicting none. Nearly all of those measurements are from one laboratory. No compound has a firm check. Earlier calculations of scattering at faces missed too. For adsorbates in eight small cells, a cutoff of 570 eV, a thicker slab and a denser self-consistent mesh each moved drift_lost by at most 1.5%, four times the summed k-points by at most 3% (but one bare face's by 7%), and a deeper and finer relaxation by at most 6%. Cells 1.5 times as wide moved it by at most 3% for four rough faces and by +13% for an oxidised one, and raised four lone adsorbates' cross-sections by 0 to 23%. A smearing of 0.2 eV can itself change a face's reflections. Quantum wave packets, in tight-binding models fitted to DFT, were run on wide unrelaxed films 4 to 10 nm thick, with a lifetime of 15 fs. Their rise over the bulk's resistivity was the following multiple of this model's for the same finite film: 1.07 to 1.4 for rough Cu(111) and Cu(100), 1.4 to 1.6 for rough Rh(111), 1.6 to 2.4 for rough Mo(100), 0.8 to 0.9 for flat Cu(111), 1.2 to 1.3 for flat Rh(111), and 1.6 to 1.9 for flat Mo(100). On flat Cu(100) they gave a rise of 2 to 4%, where this model gives under 0.5%."], "members": [{"member": "Cu(111)", "note": "A whole layer of the conductor is 2.06 Å thick.", "r²SCAN": 5.78, "PBEsol": 5.7, "LAK": 5.95}, {"member": "Cu(100)", "note": "A whole layer of the conductor is 1.79 Å thick.", "r²SCAN": 5.08, "PBEsol": 4.96, "LAK": 5.17}, {"member": "Cu(110)", "note": "A whole layer of the conductor is 1.26 Å thick.", "r²SCAN": 3.55, "PBEsol": 3.5, "LAK": 3.62}], "agreement": {"margin": 0.3, "all methods": {"on_each_member's_sign": {"agree": 3, "disagree": 0}, "on_each_pair's_order": {"agree": 3, "disagree": 0}}, "PBEsol against r²SCAN": {"on_each_member's_sign": {"agree": 3, "disagree": 0}, "on_each_pair's_order": {"agree": 3, "disagree": 0}, "mean_difference": -0.0833, "mean_absolute_difference_as_percent_of_the_mean_size": 1.7, "mean_absolute_difference_in_changes_between_members_as_percent_of_their_mean_size": 3.1}, "LAK against r²SCAN": {"on_each_member's_sign": {"agree": 3, "disagree": 0}, "on_each_pair's_order": {"agree": 3, "disagree": 0}, "mean_difference": 0.11, "mean_absolute_difference_as_percent_of_the_mean_size": 2.3, "mean_absolute_difference_in_changes_between_members_as_percent_of_their_mean_size": 4.5}}}]}